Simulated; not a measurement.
{"material": "amorphous ZrO₂", "defect": "Ta in place of Zr", "method": "These results are calculated by density functional theory, in the hybrid HSE06 unless a key names another functional. The film is modelled by 6 periodic cells, with no surface, which were chosen from 12 for a low energy and a wide gap. First the learned potential PET-MAD-S 1.6 quenched them from the melt at about 70 K/ps, with springs to keep hot anions from pairing. r²SCAN then aged each by keeping whichever of over 100 local disturbances lowered it, and r²SCAN+rVV10 relaxed it to zero stress. Plain r²SCAN then relaxed its atoms once more. Each site is a random Zr atom of a cell. The film only relaxes about the defect, and isn't melted or annealed with it, so an impurity that was there during growth may be bonded otherwise. Our plane-wave PAW DFT code relaxed each charge at fixed volume and spin, first in r²SCAN (500 eV) from distorted starts and from the neighbouring charges' structures, and then in HSE06 (450 eV) from the best of those, at Γ. Spin–orbit coupling and zero-point motion are left out. Charged cells have Kumagai and Oba's correction, and vertical levels that of Gake et al., both in our own code, with the film's dielectric constants from perturbation theory in r²SCAN, at Γ in one to three of its cells.", "known_error": "In our tests, mostly on vacancies, H and main-group guests in oxides and nitrides, a site's thermodynamic level in HSE06 moved by 0.05 eV in VASP at the same structures (root mean square), by 0.2 in a cell four times as large, and by 0.2 with 60% more starts, which moved a mean of six sites by 0.1. Most hardly moved, and a few by 1 eV or more. Those starts moved HSE06's vertical levels by 0.4 eV, and formation energies in both HSE06 and r²SCAN by 0.2, apart from two sites in Si₃N₄. Where we compared them, HSE06's gaps of such cells lay from about 1.5 eV under measured ones (SiO₂ and AlN) to about 1 over (Nb₂O₅), so whether a level near an edge is in a real film's gap isn't settled.", "check_against_measurements": "In HSE06, eleven vertical levels in amorphous oxides were 0.9 eV from measured absorption, photoemission and detrapping energies (root mean square), which misses our bar of 0.6, though an absorption also has the attraction that these leave out. The error in a change was 1.2 eV, against 2.1 for predicting none. HSE06's thermodynamic levels in two silicate glasses failed against redox potentials in melts: under 80% of pairs were in order, and changes were worse than predicting none. A melt compensates each charge and these cells don't, and the errors follow the defect's charge, by about 1 eV for each unit.", "definitions": "A level is the Fermi level at which two relaxed charges are equal in energy, whatever barrier lies between them. A vertical level keeps the atoms of its first charge, and has no attraction between electron and hole. Each method's edges are its own highest filled and lowest empty levels of the same cell with nothing added. They can be tail states, and they and the film's own traps can lie on the miscoordinated atoms that a fast quench leaves. U is the level at which a charge gains an electron less that at which it loses one. It is given only at sites where every carrier is on or beside the defect, and the spin on the Ta changes in both steps with no bond between anions made or broken, so its mean needn't be the difference of the mean levels. A carrier counts as spread if under about half of it lies in a sphere of 15 atoms' volume. So small a cell can't hold a shallow, hydrogen-like state. A state with no unpaired electron is spin-restricted. Each method has its own state of each charge, which is the lowest that it found, except that one with a spread carrier has to be 0.7 eV lower to count, and one with a carrier trapped elsewhere 0.5 eV. Charges that weren't tried can be lower, as the film itself can trap further carriers. A bond is any contact within 0.45 Å of the covalent radii's sum that no third atom bridges at over 80°. Formation energies have the Fermi level at the method's own valence edge, and exchange atoms with bcc Ta and ω-Zr. They leave out what the glass itself gained, where undoing the defect shows a gain. If the Ta held all the change, its formal valence would be the charge plus 4. An atom's spin or share is that in its Voronoi cell.", "charges_tried": ["+1", "0", "−1"], "site": "4 of 6", "place_angstrom": [2.59, 6.54, 3.58], "bonds_of_the_Zr_that_was_there_in_r2scan": "O at 2.05, O at 2.05, O at 2.06, O at 2.09, O at 2.19, O at 2.23, O at 2.37 Å", "the_host_cells_atoms_by_number_of_bonds_in_r2scan": {"O": {"2": 1, "3": 39, "4": 31, "5": 1}, "Zr": {"5": 1, "6": 10, "7": 18, "8": 6, "9": 1}}, "structure_before_relaxing_made_from_the_r2scan_host": {"lattice_angstrom": [[11.041, -0.107, 0.122], [-0.105, 10.782, 0.028], [0.122, 0.026, 10.953]], "positions_angstrom": {"O1": [5.51, 8.08, 8.32], "O2": [8.86, 9.59, 6.84], "O3": [7.61, 2.28, 3.08], "O4": [1.16, 2.98, 8.62], "O5": [11.15, 0.5, 3.02], "O6": [10.38, 8.75, 3.16], "O7": [1.52, 3.02, 2.98], "O8": [6.47, 6.99, 5.69], "O9": [3.62, 4.67, 4.07], "O10": [1.68, 5.75, 6.64], "O11": [10.13, 2.62, 3.97], "O12": [0.01, 10.02, 5.31], "O13": [8.97, 2.96, 6.81], "O14": [3.44, 6.19, 1.74], "O15": [5.95, 10.81, 1.0], "O16": [10.96, 1.45, 0.61], "O17": [1.36, 7.7, 2.43], "O18": [6.65, 10.37, 7.87], "O19": [3.98, 9.47, 10.57], "O20": [6.3, 4.5, 7.44], "O21": [0.98, 7.93, 10.6], "O22": [0.72, 5.46, 1.34], "O23": [4.55, 5.43, 10.55], "O24": [4.47, 9.23, 6.11], "O25": [5.47, 8.26, 1.84], "O26": [9.02, 11.32, 9.09], "O27": [6.74, 1.75, 6.03], "O28": [7.2, 5.17, 1.77], "O29": [3.93, 6.95, 5.13], "O30": [5.68, 6.32, 3.46], "O31": [2.52, 0.99, 10.52], "O32": [7.64, -1.32, 10.39], "O33": [5.76, 2.84, 0.75], "O34": [9.82, 8.29, 8.94], "O35": [1.56, 7.88, 5.03], "O36": [2.75, 9.08, 8.3], "O37": [1.91, 10.08, 1.52], "O38": [4.08, 3.5, 6.29], "O39": [7.22, 4.72, 9.86], "O40": [0.88, 5.55, 4.19], "O41": [8.94, 8.22, 0.98], "O42": [7.56, 8.13, 3.37], "O43": [6.88, 9.59, 5.28], "O44": [6.84, 4.45, 4.73], "O45": [9.06, 0.79, 5.12], "O46": [0.67, 7.89, 7.31], "O47": [8.34, 10.53, 2.71], "O48": [5.5, -0.41, 3.36], "O49": [9.83, 6.15, 10.54], "O50": [5.21, 0.97, 9.47], "O51": [3.99, 3.34, 8.91], "O52": [4.86, 1.91, 4.15], "O53": [9.47, 3.35, 9.7], "O54": [9.57, 6.08, 2.7], "O55": [1.84, 5.56, 9.3], "O56": [7.26, 2.23, 8.6], "O57": [9.19, 7.46, 5.36], "O58": [6.47, 7.07, 10.67], "O59": [8.13, 1.59, 0.54], "O60": [2.18, 0.72, 4.27], "O61": [10.13, 5.5, 7.65], "O62": [3.83, 1.21, 1.72], "O63": [4.37, 0.84, 7.04], "O64": [9.39, 4.86, 4.84], "O65": [3.43, 8.74, 3.34], "O66": [2.5, 3.34, 0.59], "O67": [1.54, 2.87, 5.88], "O68": [10.7, 0.94, 7.19], "O69": [9.55, 3.51, 1.63], "O70": [7.68, 6.7, 8.24], "O71": [0.52, 10.59, 9.18], "O72": [4.08, 5.98, 7.49], "Zr73": [10.72, 9.62, 7.65], "Zr74": [2.8, 7.58, 6.77], "Zr75": [7.3, 9.25, 1.59], "Zr76": [3.0, 2.78, 4.47], "Zr77": [8.45, 4.33, 8.25], "Zr78": [0.15, 6.69, 9.0], "Zr79": [5.44, 2.51, 7.7], "Zr80": [7.26, 0.61, 10.04], "Zr81": [8.38, 7.53, 10.12], "Zr82": [1.66, 1.44, 1.62], "Zr83": [7.89, 3.7, 0.48], "Zr84": [10.78, 4.38, 3.03], "Zr85": [10.85, 1.71, 9.5], "Zr86": [5.32, 11.05, 5.41], "Zr87": [4.04, 9.83, 1.67], "Zr88": [5.87, 1.57, 2.38], "Zr89": [5.1, 5.24, 5.52], "Zr90": [5.41, 8.26, 4.19], "Zr91": [10.85, 6.29, 5.84], "Zr92": [1.23, 9.45, 3.61], "Zr93": [1.96, 9.71, 10.28], "Zr94": [7.88, 6.15, 3.91], "Zr95": [2.4, 4.1, 7.58], "Zr96": [9.0, 9.47, 4.52], "Zr97": [2.4, 5.25, 0.23], "Zr98": [5.48, 6.19, 1.32], "Zr99": [8.26, 3.01, 4.91], "Zr100": [0.26, 1.38, 5.06], "Zr101": [9.49, 1.45, 2.2], "Zr102": [7.15, 8.35, 7.05], "Zr103": [4.1, 2.28, 10.67], "Zr104": [10.69, 7.28, 1.55], "Zr105": [8.44, 0.9, 7.16], "Zr106": [4.62, 9.93, 8.41], "Zr107": [5.67, 6.0, 8.92], "Ta108": [2.59, 6.54, 3.58]}}, "gap_in_hse06_ev": 4.98, "gap_in_r2scan_ev": 3.82, "levels": [{"charges": "+1/0", "above_valence_edge_in_hse06_ev": 4.62, "below_conduction_edge_in_hse06_ev": 0.36, "above_valence_edge_in_r2scan_ev": 3.49}, {"charges": "0/−1", "above_valence_edge_in_hse06_ev": 4.31, "below_conduction_edge_in_hse06_ev": 0.66, "above_valence_edge_in_r2scan_ev": 3.77, "notes_on_hse06": ["Here a carrier lies mainly on the film's atoms beyond the defect's first neighbours at charge −1, in a trap that the film has anyway or that the defect made."]}, {"charges": "+1/−1", "above_valence_edge_in_hse06_ev": 4.47, "below_conduction_edge_in_hse06_ev": 0.51, "above_valence_edge_in_r2scan_ev": 3.63, "notes_on_hse06": ["Here a carrier lies mainly on the film's atoms beyond the defect's first neighbours at charge −1, in a trap that the film has anyway or that the defect made."]}], "vertical_levels": [{"from_charge": "0", "to_charge": "+1", "above_valence_edge_in_hse06_ev": 3.93, "below_conduction_edge_in_hse06_ev": 1.05}], "states_in_hse06": [{"charge": "+1", "unpaired_electrons": 0, "lowest_of_the_charges_tried_at_fermi_levels": "below 4.47 eV", "formation_energy_in_r2scan_ev": -0.76, "correction_included_in_hse06_ev": 0.09, "bonds_of_the_added_Ta": "O at 1.96, O at 1.97, O at 1.97, O at 2.01, O at 2.08, O at 2.13, O at 2.23 Å", "unpaired_electrons_tried_in_either_method": [0], "starts": {"HSE06": 1, "r²SCAN": 7}, "largest_force_ev_per_angstrom": 0.02, "relaxed_positions_of_atoms_that_moved_over_0.15_angstrom": {"O9": [3.52, 4.78, 4.11]}}, {"charge": "0", "unpaired_electrons": 1, "carriers": "on or beside the defect", "formation_energy_in_r2scan_ev": 2.73, "bonds_of_the_added_Ta": "O at 1.99, O at 2.00, O at 2.03, O at 2.07, O at 2.14, O at 2.16, O at 2.20 Å", "atoms_with_most_spin": [{"atom": "Ta108", "spin": 0.53}], "other_minima": [{"uncorrected_energy_over_this_in_hse06_ev": -0.34, "unpaired_electrons": 1, "carriers": "some trapped elsewhere in the film"}], "unpaired_electrons_tried_in_either_method": [1], "starts": {"HSE06": 2, "r²SCAN": 10}, "largest_force_ev_per_angstrom": 0.017, "relaxed_positions_of_atoms_that_moved_over_0.15_angstrom": {"O24": [4.61, 9.26, 6.17], "O28": [7.08, 5.05, 1.69], "Zr94": [7.97, 6.21, 4.05]}}, {"charge": "−1", "unpaired_electrons": 2, "carriers": "some trapped elsewhere in the film", "lowest_of_the_charges_tried_at_fermi_levels": "above 4.47 eV", "formation_energy_in_r2scan_ev": 6.5, "correction_included_in_hse06_ev": 0.1, "bonds_of_the_added_Ta": "O at 1.95, O at 1.97, O at 1.97, O at 2.01, O at 2.09, O at 2.11, O at 2.25 Å", "atoms_with_most_spin": [{"atom": "Zr106", "spin": 0.38, "from_the_added_atom_angstrom": 6.1, "bonds": "O at 2.07, O at 2.10, O at 2.18, O at 2.23, O at 2.25, O at 2.37, O at 2.39 Å"}, {"atom": "Zr93", "spin": 0.28, "from_the_added_atom_angstrom": 5.4, "bonds": "O at 2.04, O at 2.04, O at 2.13, O at 2.15, O at 2.23, O at 2.32 Å"}, {"atom": "Zr101", "spin": 0.25, "from_the_added_atom_angstrom": 6.6, "bonds": "O at 2.10, O at 2.12, O at 2.12, O at 2.16, O at 2.19, O at 2.24, O at 2.29 Å"}, {"atom": "Zr82", "spin": 0.19, "from_the_added_atom_angstrom": 5.6, "bonds": "O at 2.09, O at 2.12, O at 2.13, O at 2.19, O at 2.21, O at 2.28, O at 2.39 Å"}], "other_minima": [{"uncorrected_energy_over_this_in_hse06_ev": 0.02, "unpaired_electrons": 0}, {"uncorrected_energy_over_this_in_hse06_ev": 0.12, "unpaired_electrons": 2}], "unpaired_electrons_tried_in_either_method": [0, 2], "starts": {"HSE06": 4, "r²SCAN": 13}, "largest_force_ev_per_angstrom": 0.015, "relaxed_positions_of_atoms_that_moved_over_0.15_angstrom": {"O16": [10.88, 1.33, 0.53], "O36": [2.7, 8.89, 8.28], "O70": [7.62, 6.89, 8.25], "Zr84": [10.85, 4.27, 2.95], "Zr102": [6.94, 8.48, 7.08], "Zr106": [4.46, 9.98, 8.38]}}]}